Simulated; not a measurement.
{"formula": "Y2Sc2Sn2O", "space_group": "I4/mmm", "property": "a calculation that gave no result", "of": {"calculation": "magnetocrystalline anisotropy", "settings": {"functional": "r2SCAN", "self-consistent": false}}, "method": {"name": "magnetocrystalline anisotropy, for the crystal as relaxed in r²SCAN", "program": "dft"}, "caution": "The crystal's structure or ground state is in some doubt; see the notes after the results.", "structure": {"cell": {"a": 4.368, "c": 16.248}, "sites": [["Y", "4e", 0, 0, 0.171], ["Sc", "4c", 0, 0.5, 0], ["Sn", "4e", 0, 0, 0.367], ["O", "2a", 0, 0, 0]], "relaxed_in": "r²SCAN", "starting_structure": "a calculated one from the Alexandria database"}, "ground_state": {"method": "r²SCAN", "program": "dft", "energy_above_hull_meV_per_atom": 8, "magnetic_order": "ferromagnetic"}, "notes_on_the_results": {"notes": ["The anisotropy is not settled, since the spins' response to spin–orbit coupling could not be solved.", "The remaining notes are on the crystal's structure and ground state.", "DFT often gives a metal weak moments that the real one lacks, so this one's may not be real."]}, "run_times": {"this_calculation": ["r²SCAN single point with force-theorem magnetic anisotropy, stopped by an error (7 atoms, 243 k-points, spin-polarised): 16 s on 16 vCPUs (AMD EPYC)."]}}